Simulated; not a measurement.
{"formula": "HfZrGe2", "space_group": "Pmc2_1", "property": "band gap", "method": {"name": "HSE06, without phonons or spin–orbit coupling, but for the values that name the coupling", "program": "dft", "known_error": "In our tests HSE06 closed several narrow gaps, of up to 0.3 eV, and an optical one of 0.75 eV. A zero can also be false where the real crystal has a lower symmetry."}, "structure": {"cell": {"a": 3.912, "b": 5.371, "c": 7.033}, "sites": [["Hf", "2a", 0, 0.1166, 0], ["Zr", "2b", 0.5, 0.3822, 0.3543], ["Ge", "2a", 0, 0.4049, 0.6289], ["Ge", "2b", 0.5, 0.0956, 0.7254]], "relaxed_in": "r²SCAN", "starting_structure": "a calculated one from the Alexandria database"}, "values": {"band_gap_eV": 0.0, "band_gap_with_spin_orbit_eV": 0.0}, "ground_state": {"method": "r²SCAN", "program": "dft", "energy_above_hull_meV_per_atom": 15, "band_gap_eV": 0.0, "band_gap_with_spin_orbit_eV": 0.0, "magnetic_order": "none"}, "notes_on_the_results": {"notes": ["The valence and conduction bands overlap, by at least 0.67 eV.", "When HSE06 is made self-consistent with spin–orbit coupling, any gap is still under 0.05 eV."]}, "run_times": {"this_property": ["HSE06 single point with band energies (8 atoms, 108 k-points, bands at 14 k-points): 41 s on 16 vCPUs (AMD EPYC).", "HSE06+SOC single point with band energies (8 atoms, 108 k-points, bands at 2 k-points): 2.8 min on 32 vCPUs (AMD EPYC).", "Together these used 1.7 vCPU-hours."]}}